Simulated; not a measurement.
{"formula": "LiTlZnBr4", "space_group": "P2_1/m", "property": "effective masses", "method": {"name": "r²SCAN+rVV10 without spin–orbit coupling or phonons, as the bare bands' conductivity masses, averaged over each edge's carriers at 300 K", "program": "The DFT code and BoltzTraP2 26.3.1", "known_error": "Without spin–orbit coupling, masses in compounds of Tl, Pb, Bi, Po or At can be far off, and in our tests on two lead chalcogenides were about four times the measured ones or more."}, "notes": ["A carrier's mass is the harmonic mean over directions.", "The distance to the next band is the least at one k-point, among the states within 0.1 eV of the edge.", "Spin–orbit coupling on its heavy atoms can change the masses markedly.", "Coordinates of k are in the reciprocal axes of the conventional cell.", "The remaining notes are on the crystal's structure and ground state.", "Without spin–orbit coupling, the gap in r²SCAN+rVV10 of a halide of Tl or Pb is typically about 10% too narrow.", "With spin–orbit coupling a gap in r²SCAN+rVV10 is usually too narrow, so it needn't be nearer the real one than the gap without."], "caution": "Some of these results are doubtful; see the notes after them.", "values": {"electron_mass_mₑ": 0.92, "electron_masses_by_direction_mₑ": {"at 7° from the normal to the ab plane": 0.63, "along b": 1.2, "at 7° from a": 1.2}, "electron_density_of_states_mass_mₑ": 1.4, "effective_density_of_conduction_states_at_300_K_per_cm3": 4.1e+19, "conduction_bottom_at": "near k = (0.13, 0.02, 0.02)", "distance_to_the_next_conduction_band_eV": 0.26, "hole_mass_mₑ": 2.0, "hole_masses_by_direction_mₑ": {"along b": 1.2, "at 19° from [10−1]": 2.2, "along [101]": 4.4}, "hole_density_of_states_mass_mₑ": 4.4, "effective_density_of_valence_states_at_300_K_per_cm3": 2.3e+20, "valence_top_at": "Γ", "distance_to_the_next_valence_band_eV": 0.0}, "structure": {"cell": {"a": 6.4, "b": 7.384, "c": 8.751, "beta": 105.23}, "sites": [["Li", "2e", 0.2048, 0.25, 0.3532], ["Tl", "2e", 0.2875, 0.25, 0.932], ["Zn", "2e", 0.6982, 0.25, 0.3271], ["Br", "2e", 0.8697, 0.25, 0.1075], ["Br", "2e", 0.9912, 0.25, 0.5592], ["Br", "4f", 0.446, 0.0007, 0.2781]], "relaxed_in": "r²SCAN+rVV10", "starting_structure": "a calculated one from the Alexandria database"}, "ground_state": {"method": "r²SCAN+rVV10", "program": "dft", "energy_above_hull_meV_per_atom": 34, "magnetic_order": "none"}, "notes_on_the_results": {"notes": ["HSE06 puts the valence top at zone-boundary point k = (0, 0, 0.5), so the holes' masses may differ from these.", "With spin–orbit coupling the valence top is at the zone-boundary point k = (0, 0, 0.5), so the holes' masses may differ from these."]}, "run_times": {"this_property": ["r²SCAN+rVV10 single point with band energies, 6 runs (14 atoms, 24 k-points): from 12 s (bands at 48 k-points) to 22 s (bands at 320 k-points) on 16 vCPUs (Intel Xeon), summing to 1.7 min.", "r²SCAN+rVV10 single point with band energies (14 atoms, 24 k-points, bands at 1 k-point): 11 s on 4 vCPUs (Intel Xeon).", "BoltzTraP2, band interpolation and Boltzmann transport (14 atoms, 7 bands, 682 irreducible k-points): 27 s on 4 vCPUs (AMD EPYC).", "Together these used 30 vCPU-minutes."]}}